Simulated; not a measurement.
{"property": "adsorption energy", "adsorbate": "InMe3", "adsorbate_name": "trimethylindium", "adsorbate_formula": "C3H9In", "surface": "bare W(110)", "series": ["Adsorption of the compounds MMe3 on bare W(110), changing the central atom M", "Adsorption of InMe3 on the close-packed faces of bare metals, changing the metal", "Adsorption of InMe3 on the metals, nitrides and oxides that meet in selective deposition, changing the surface"], "definition": "The energy of the slab with one adsorbate, less those of the relaxed clean slab and the free adsorbate, so that a negative one means binding. It has no zero-point, thermal or spin–orbit term.", "method": "Plane-wave PAW DFT, with a dipole correction and Gaussian smearing of 0.2 eV, extrapolated to none. r²SCAN+rVV10 relaxed the slabs at a cutoff of 570 eV with a Γ-centred 3×3 mesh. rev-vdW-DF2 and vdW-DF2 each relaxed the lowest structure and its references again, with no search of its own (so a looser form may be lower in it) and with the slab scaled to its own lattice, at 510 eV (570 for vdW-DF2). The free adsorbate is in a box, at Γ with 0.01 eV of smearing, relaxed from a conformer that the learned potential OrbMol chose. The DFT code's cutoffs are the middle of a smooth edge, and its single points have its search for lower electronic states. The slab's runs have no spin.", "slab": "The slab was cut from the bulk crystal, with 4 atomic layers. The lowest 2 are held at the bulk's places. Its cell has 64 W, and one adsorbate on one side, which is 0.88 per nm².", "search": "The learned potential PET-MAD with D3 and another learned potential proposed poses from 240 starts and 48 further moves. DFT took a few steps in 20 trials, and went on to relax 7. The search was for the whole molecule, and didn't look for its reactions, whose products may lie much lower. Starts were put in contact, so a barrier may lie between the gas and a structure here.", "known_errors": "Against 21 measured energies of atoms, CH₃, CO and NO on late transition metals, most at a higher coverage than ours, r²SCAN+rVV10 failed our check. It missed them by 0.55 eV on average (23% of their mean), always binding too strongly, and changes between like cases by 0.14 eV (38%). The other methods' errors in the energies were 20% in rev-vdW-DF2, 8% in vdW-DF2 and 8% in RPBE. For CO and NO alone r²SCAN+rVV10's error was 51%, and it put CO on another site on 4 of 5 metals where it is measured on top. None of those adsorbates had In. Against the RPA on its own structures, on Cu, Ru, Mo and TiN, r²SCAN+rVV10 bound molecules more strongly by 0.42 eV on average (44%, in 38 cases), and atoms and radicals by 0.45 eV (12%, in 17). rev-vdW-DF2 did so by 21% and 13%. In 70 random cases, two searches that were at least as thorough as this one differed by over 0.05 eV in five (by up to 1.2 eV, or about 50%), and in a sixth only one of them found a minimum with the molecule whole. So a lower structure is missed in a few per cent or more. In 25 cases, 1.3 to 2 times the area moved the energy by 0.02 eV on average (1%), and 0.19 at most. On ten metallic faces two more held layers moved CO's and O's energies by 0.06 eV on average (2%), and by 0.13 at most.", "outcome": "No start stayed whole when DFT relaxed it, even one that began with no bond to the surface, so there is no value for the whole adsorbate. The rest is for the lowest product of those starts or of the same at other sites, which needn't be the lowest that there is.", "energy_of_that_product_eV": {"r²SCAN+rVV10": -4.67, "rev-vdW-DF2": -4.13, "vdW-DF2": -2.57}, "agreement": "The 3 functionals agree on the sign. They span 2.10 eV, or 45% of r²SCAN+rVV10's value.", "in_r²SCAN+rVV10": {"geometry": {"about": "A bond here is a distance within 0.4 Å of the sum of two covalent radii, or 0.3 Å with H.", "binding": "It is split into CH3In (bonded to the surface's W) and 2 × CH3 (bonded to the surface's W). Within the adsorbate 2 In–C bonds opened.", "bonds_to_the_surface": {"adsorbate In (which had bonds to 3 C) to surface W": {"ang": [2.79, 2.82, 3.13, 3.17], "bond_index_ICOBI": [0.47, 0.44, 0.32, 0.31]}, "adsorbate C (which had bonds to 3 H and 1 In) to surface W": {"ang": [2.27, 2.28, 2.42, 2.42, 2.42, 2.43], "bond_index_ICOBI": [0.39, 0.38, 0.27, 0.27, 0.26, 0.27]}, "adsorbate H (which had bonds to 1 C) to surface W": {"ang": [2.21, 2.21, 2.22, 2.23], "bond_index_ICOBI": [0.05, 0.05, 0.05, 0.05]}}, "height_of_its_lowest_C_over_the_outermost_W_ang": 1.7, "its_most_changed_bonds_free_and_adsorbed_ang": {"C–H": [[1.089, 1.123], [1.089, 1.122], [1.09, 1.123], [1.092, 1.123]], "In–C": [[2.169, 2.153]]}, "largest_move_in_the_slab_but_for_H_ang": {"W": 0.06}, "shortest_distance_to_its_periodic_images_ang": 3.95}, "rVV10's_term_within_the_whole_eV": -0.69, "bader_charges_e": {"net_on_the_adsorbate's_atoms": -1.05, "at_its_closest_bonds_before_and_after": {"adsorbate C (which had bonds to 3 H and 1 In)": [-0.38, -0.61], "adsorbate In (which had bonds to 3 C)": [1.23, 0.42], "adsorbate H (which had bonds to 1 C)": [-0.01, 0.0], "surface W": [-0.06, -0.12]}}, "dipole_of_the_free_adsorbate_debye": 0.01, "work_function_clean_and_covered_eV": [4.99, 4.16], "d_band_centre_of_the_clean_site_from_the_fermi_level_eV": {"W": 0.0}, "structure": {"about": "In Å, from the slab's nearest atom, with z along the outward normal.", "cell_ang": [[10.951, 0.0, 0.0], [-3.65, 10.325, 0.0], [0.0, 0.0, 28.0]], "adsorbate": ["In 1.81 6.49 2.24", "C 1.79 6.41 4.39", "H 2.72 5.96 4.74", "H 0.95 5.81 4.73", "H 1.70 7.42 4.79", "C -3.05 6.04 1.68", "H -2.99 7.08 2.10", "H -2.25 5.48 2.20", "H -4.01 5.64 2.10", "C 0.27 1.72 1.68", "H 0.21 0.68 2.09", "H 1.23 2.11 2.11", "H -0.53 2.29 2.20"], "nearest_atoms_of_the_slab": ["W 0.00 0.00 0.00", "W -2.76 7.76 0.00", "W -4.58 5.20 0.00", "W 1.82 2.57 0.00", "W -1.81 5.16 -0.01", "W -0.95 2.61 -0.03", "W 2.75 7.79 -0.04", "W 0.87 5.14 -0.05", "W 0.01 7.75 0.01", "W 3.65 5.18 0.01", "W -5.52 7.79 -0.04", "W 2.76 -0.04 -0.05", "W -2.77 0.02 -0.05", "W -3.65 2.58 -0.04"]}}, "as_the_other_functionals_relaxed_it": {"rev-vdW-DF2": {"lattice_longer_by_percent": 0.3, "bond_from_its_In_to_W_ang": 2.81}, "vdW-DF2": {"lattice_longer_by_percent": 2.7, "bond_from_its_In_to_W_ang": 2.79}}, "orbital_levels_from_the_vacuum_eV": {"about": "An empty level within 1.2 eV of the vacuum is left out.", "r²SCAN+rVV10": {"free_adsorbate": {"highest_filled": -6.04, "lowest_empty": -1.29}}}, "runs_below": "They are those on the slab with its adsorbate, and any that ran out of memory. The references' had like inputs, and are left out with their warnings. The first steps were stopped after six on purpose, which the DFT code can call a failure.", "run_times": ["relaxations with a learned potential, and not DFT (77 atoms): 40 s on one shared H100.", "search for poses with the learned potential PET-MAD-S 1.6.0 and D3 (77 atoms): 1,218 s on 16 vCPUs (Intel Xeon).", "r²SCAN+rVV10 first steps from several poses in the DFT code, 6 runs (77 atoms): 669 to 2,779 s each on 8 vCPUs (AMD EPYC, Intel Xeon).", "r²SCAN+rVV10 relaxation, 6 runs (77 atoms): 2,627 to 4,735 s each on 8 vCPUs (AMD EPYC, Intel Xeon).", "run in the DFT code that needed more memory, 2 runs: 329 to 565 s each on 8 vCPUs (AMD EPYC).", "r²SCAN+rVV10 single point (77 atoms): 392 s on 16 vCPUs (AMD EPYC).", "r²SCAN+rVV10 single point (77 atoms): 443 s on 8 vCPUs (AMD EPYC).", "rev-vdW-DF2 relaxation (77 atoms): 1,581 s on 8 vCPUs (Intel Xeon).", "rev-vdW-DF2 single point (77 atoms): 144 s on 8 vCPUs (AMD EPYC).", "vdW-DF2 relaxation (77 atoms): 1,759 s on 8 vCPUs (AMD EPYC).", "vdW-DF2 single point (77 atoms): 97 s on 16 vCPUs (AMD EPYC)."]}